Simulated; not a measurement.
{"formula": "Pd2Ge", "space_group": "P-62m", "property": "Raman spectrum", "method": {"name": "harmonic modes at Γ, from force constants by perturbation theory in r²SCAN", "program": "The DFT code, with our own scripts for the modes and their symmetries", "known_error": "In our tests on 8 metals, half of 23 measured Raman lines were met within 2.1%, but three were 13 to 15% off."}, "notes": ["The lines' areas aren't calculated.", "The k-points can move a metal's low modes far: in our tests a denser mesh raised one by half in one metal, and made a large imaginary one real in another."], "caution": "Some of these results are doubtful; see the notes after them.", "structure": {"cell": {"a": 6.672, "c": 3.512}, "sites": [["Pd", "3f", 0.393, 0, 0], ["Pd", "3g", 0.7328, 0, 0.5], ["Ge", "1a", 0, 0, 0], ["Ge", "2d", "1/3", "2/3", 0.5]], "relaxed_in": "r²SCAN", "starting_structure": "a calculated one from the Materials Project"}, "values": {"lines_allowed_by_symmetry": 10, "strongest_line_cm-1": null, "strongest_line_percent_of_area": null, "strongest_line_efficiency_1e-9_per_cm_per_sr": null, "total_efficiency_1e-9_per_cm_per_sr": null, "lines": [{"frequency_cm-1": 80, "symmetry": "E′", "kinetic_energy_and_motion": "Pd 95%"}, {"frequency_cm-1": 108, "symmetry": "A1′", "kinetic_energy_and_motion": "Pd 100%"}, {"frequency_cm-1": 115, "symmetry": "E′", "kinetic_energy_and_motion": "Pd 68%, Ge 32%"}, {"frequency_cm-1": 117, "symmetry": "E″", "kinetic_energy_and_motion": "Pd 100%"}, {"frequency_cm-1": 137, "symmetry": "E″", "kinetic_energy_and_motion": "Pd 100%"}, {"frequency_cm-1": 159, "symmetry": "E′", "kinetic_energy_and_motion": "Pd 78%, Ge 22%"}, {"frequency_cm-1": 189, "symmetry": "A1′", "kinetic_energy_and_motion": "Pd 100%"}, {"frequency_cm-1": 209, "symmetry": "E′", "kinetic_energy_and_motion": "Ge 89%; stretches Pd–Ge"}, {"frequency_cm-1": 218, "symmetry": "E′", "kinetic_energy_and_motion": "Ge 60%, Pd 40%; stretches Pd–Ge"}, {"frequency_cm-1": 233, "symmetry": "E′", "kinetic_energy_and_motion": "Ge 67%, Pd 33%; stretches Pd–Ge"}], "optical_modes_by_where_symmetry_allows_them": {"Raman": "2A1′ + 2E″", "infrared": "3A2″", "Raman and infrared": "6E′", "neither Raman nor infrared": "A1″ + 2A2′"}}, "ground_state": {"method": "r²SCAN", "program": "dft", "energy_above_hull_meV_per_atom": 0, "magnetic_order": "none"}, "notes_on_the_results": {"notes": ["In r²SCAN the crystal has no gap, so any laser would be in resonance.", "A separate calculation of its harmonic spectrum, by frozen waves, found no imaginary mode at its own wavevectors.", "The remaining notes are on the crystal's structure and ground state.", "Learned potentials relaxed some other structures of this formula and put them higher, and DFT didn't calculate them, so one may still be lower."]}, "run_times": {"this_property": ["r²SCAN DFPT Γ-point phonons with their ground state (9 atoms, 896 k-points): 12 min on 16 vCPUs (AMD EPYC)."]}}